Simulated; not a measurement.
{"formula": "Zr4Zn2C", "space_group": "Fd-3m", "property": "magnetic ground state among collinear orders", "method": {"name": "r²SCAN", "program": "dft", "known_error": "On metals with no moment on V to Ni or in an f shell in our tests, it told rightly whether a magnet has a net moment or is an antiferromagnet in 4 of 7, gave moments to 7 of 18 that have no magnetic order, and made weak magnets' moments several times too large. Its competing phases and elements may have used any of our builds. Put on one zero, their energies agreed within 0.13 meV per atom in nine of ten, but about one magnetic run in fifty ended in another state."}, "notes": ["The moments are spins alone, and a site's is that within a sphere whose radius is about 0.4 of its atom's shortest bond.", "A label such as Zr2 counts that element's sites, in the structure's order."], "caution": "Some of these results are doubtful; see the notes after them.", "values": {"magnetic_order": "ferromagnetic", "kind_of_order_is_decided_in_this_method": false, "net_moment_μB_per_formula_unit": 0.72, "magnetisation_T": 0.067, "site_moments_μB": {"Zr2": 0.08}, "spin_polarisation_at_fermi_level_percent": -5, "list_of_orders": [{"order": "parallel spins", "energy_meV_per_magnetic_atom": -6.1}, {"order": "no moments", "energy_meV_per_magnetic_atom": 0}]}, "structure": {"origin_choice": 2, "cell": {"a": 12.552}, "sites": [["Zr", "16c", 0, 0, 0], ["Zr", "48f", 0.4421, 0.125, 0.125], ["Zn", "32e", 0.212, 0.212, 0.212], ["C", "16d", 0.5, 0.5, 0.5]], "relaxed_in": "r²SCAN", "starting_structure": "a calculated one from the Alexandria database"}, "ground_state": {"method": "r²SCAN", "program": "dft", "energy_above_hull_meV_per_atom": 50}, "notes_on_the_results": {"notes": ["By their coarse meshes of k-points, the list's energies can be several meV off.", "The polarisation is averaged over about 0.1 eV, and is negative since it favours the minority spin.", "The magnetic order is undecided, since a rougher run with opposed spins, which are slight within the atomic spheres, ended near or below parallel spins and wasn't followed up. The values are for the lowest of the other states. DFT often gives a metal weak moments that the real one lacks, so this one's may not be real.", "No state is clearly lower than this one, of those found from nine collinear starts. The list's distances and energies, per magnetic atom, are from rougher runs with fewer k-points, on the structure relaxed from parallel spins. With the full k-points, and relaxed only where that promised a gain, the best other state lies 5.3 meV per magnetic atom higher. One rougher run, whose opposed spins are slight within the atomic spheres, ended 2.1 meV per magnetic atom above parallel spins, and isn't counted among the other states. So parallel spins may lead by less or not at all. The atoms that count as magnetic here are 3/4 of the Zr."]}}